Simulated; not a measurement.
{"formula": "Mo2Se3S", "space_group": "P3m1", "property": "point defect", "of": {"defect": "interstitial H"}, "method": {"name": "r²SCAN+rVV10 supercell at one k-point, searched from several starting structures in PBEsol, corrected for its size, and set against HSE06's band edges", "program": "VASP 6.6.1, with our DFT code for the band edges and the permittivity, and pydefect 0.10.1 for the correction", "known_error": "Hydrogen's levels were 0.07 eV from measured ones on average in eight semiconductors; formation energies were 0.5 eV off for Schottky and Frenkel pairs, nearly all in halides, and a like calculation of neutral oxygen vacancies was 0.8 eV off."}, "notes": ["Charges from +1 to −1 were calculated, in a supercell of 54 atoms whose images lie 9.8 Å apart. There, at one mean-value k-point, away from Γ, VASP relaxed 13 defect structures with PBEsol, and then, with r²SCAN+rVV10, the best at each charge that the defect held. A relaxation stops, often at its first step in the second functional, once it is predicted to gain under 4 meV more in the first or 8 meV in the second, and that gain is counted. One that runs out of steps may have up to 50 meV left. The size correction (after Kumagai and Oba) uses a static permittivity of 6.6 to 16.1 by axis.", "H₂ is taken as no richer than at 1000 K and 1 bar, and all else is at 0 K. Steam and hydrogen's other gaseous compounds are counted only as solids at 0 K, so in a crystal that hydrogen reduces easily the true formation energy is higher.", "Only its likeliest places were calculated, so a lower one may have been missed. Only the nearest neighbours are listed, so longer bonds may be left out."], "caution": "Some of these results are doubtful; see the notes after them.", "structure": {"cell": {"a": 3.271, "c": 12.923}, "sites": [["Mo", "1a", 0, 0, 0], ["Mo", "1b", "1/3", "2/3", 0.4902], ["Se", "1a", 0, 0, 0.361], ["Se", "1a", 0, 0, 0.6193], ["Se", "1b", "1/3", "2/3", 0.8699], ["S", "1b", "1/3", "2/3", 0.117]], "relaxed_in": "r²SCAN+rVV10", "starting_structure": "a calculated one from the Open Quantum Materials Database"}, "values": {"host_band_gap_eV": 1.22, "stable_charges": [1, -1], "further_charges_may_be_stable": true, "transition_levels": [{"charges": "+1/-1", "above_valence_band_eV": 1.05, "below_conduction_band_eV": 0.16}], "formation_energy_with_fermi_level_at_valence_band_top_eV": {"+1": 1.2, "-1": 3.31}, "formation_energy_with_fermi_level_in_mid_gap_eV": 1.8, "growth_for_these_energies": {"favours_the_defect": "most", "chemical_potentials_from_elements_at_0_K_eV": {"H": -0.71}, "in_equilibrium_with": ["H₂ gas at 1000 K and 1 bar"]}}, "ground_state": {"method": "r²SCAN+rVV10", "program": "our DFT code", "energy_above_hull_meV_per_atom": 7, "magnetic_order": "none"}, "notes_on_the_results": {"notes": ["Aligned by the mean electrostatic potential, HSE06's valence-band top lies 0.23 eV below r²SCAN+rVV10's, and its conduction-band bottom 0.12 eV above r²SCAN+rVV10's, whose gap is 0.86 eV with the supercell's settings. Unless it is said below, a deep level stays put while those edges move, so its depth changes by that edge's shift.", "The level (+1/−1) takes more than one electron at once, but there the charge 0 lies 0.00 eV higher with its electron self-trapped (and its self-interaction taken out), so near that a negative U isn't shown.", "At a charge of +1, it has 1 S at 1.35 Å. At a charge of −1, it has 1 Se at 1.66 Å.", "The following capture's numbers are only for information, and aren't settled, since one of its two states is never stable. At a charge of 0 the defect can capture a hole from the valence-band top, which frees 1.06 eV. The atoms then move, by 1.5 amu^½ Å in mass-weighted distance, and give 0.12 eV to phonons, so the emission peaks at 0.93 eV. By the forces that set off that motion, the phonons' mean energy is 51 meV, and so the Huang–Rhys factor is 2.4. That makes the band 0.19 eV wide at half its height in the cold, and 0.22 eV at 300 K. The two states' parabolas cross 1.8 eV up, which is the classical barrier to capture without light. Any error in HSE06's gap passes into these energies. This capture is at the level (+1/0), 1.06 eV above the valence-band top and 0.16 eV below the conduction-band bottom. That isn't among the levels above, since the state at a charge of 0 misses being stable by 0.00 eV where it comes nearest. In that state the electron traps itself. 26% of its orbital is on one Mo, with 42% in all on three more Mo, up to 5.5 Å away. The first Mo's 3 bonds to S, of 2.41 Å, change by between −0.02 and +0.02 Å, and its 3 bonds to Se, of 2.52 to 2.55 Å, change by between −0.02 and +0.03 Å.", "With the Fermi level at the valence-band top, the formation energy is 2.25 eV at a charge of 0. By these runs that charge is never stable.", "The remaining notes are on the crystal's structure and ground state.", "At its size, the gap in r²SCAN+rVV10 is typically 20 to 40% too narrow, by our tests, and can be under half the real one."]}, "run_times": {"this_property": ["Our DFT code, r²SCAN single point, 2 runs (6 atoms): 4 s (98 k-points) and 7 s (432 k-points) on 4 vCPUs (AMD EPYC).", "Our DFT code, r²SCAN single point with band energies, 3 runs (6 atoms, 225 k-points): from 5 s (bands at 12 k-points) to 13 s (bands at 123 k-points) on 4 vCPUs (AMD EPYC), summing to 27 s.", "Our DFT code, HSE06 single point with band energies (6 atoms, 144 k-points, bands at 2 k-points): 42 s on 16 vCPUs (AMD EPYC).", "Our DFT code, HSE06 single point (6 atoms, 144 k-points): 31 s on 16 vCPUs (AMD EPYC).", "Our DFT code, r²SCAN DFPT Γ-point phonons, permittivity and Born charges with their ground state (6 atoms, 225 k-points, 225-point k-mesh for the density and further k-points of its own for the field's response): 28 s on 16 vCPUs (AMD EPYC).", "pydefect, finite-size charge corrections, 18 runs: 2 to 4 s each on 4 vCPUs (AMD EPYC), summing to 49 s.", "Its runs, timed or not, include those on the perfect crystal, and any on an element, but not those behind its hull of competing phases."]}}